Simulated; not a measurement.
{"formula": "K2CaP4O12", "space_group": "I-4", "property": "relaxed structure and formation energy", "method": {"name": "r²SCAN", "program": "dft", "known_error": "On oxides and halides in our tests, it missed measured formation enthalpies by 0.07 eV per atom and volumes by 1% on average. Its competing phases and elements may have used any of our builds. Put on one zero, their energies agreed within 0.13 meV per atom in nine of ten, but about one magnetic run in fifty ended in another state."}, "notes": ["A learned potential took the relaxation's first steps, and DFT finished it. No distortion of lower symmetry was looked for, except any that an order of spins or orbitals brings, so the crystal may be unstable against one.", "The hull is built from a list of measured and predicted phases of these elements, in the same method. Most of those were relaxed by a learned potential and then loosely by DFT, which in a few left the potential's cell as it was.", "A label such as O1 counts that element's sites, in the structure's order.", "The formation energy is relative to bcc K, fcc Ca, black P (measured enthalpies usually start from red P or else from white P, which lies higher) and O₂ molecules.", "Our list of phases has no other structure of this formula, so none was compared.", "The gap in r²SCAN is typically 20 to 30% too narrow, by our tests."], "structure": {"cell": {"a": 7.352, "c": 9.881}, "sites": [["K", "4e", 0, 0, 0.1726], ["Ca", "2c", 0, 0.5, 0.25], ["P", "8g", 0.1627, 0.2168, 0.5347], ["O", "8g", 0.0513, 0.8056, 0.5701], ["O", "8g", 0.1112, 0.6943, 0.0398], ["O", "8g", 0.1793, 0.7423, 0.3349]], "relaxed_in": "r²SCAN", "before_relaxation": {"source": "a guess, made by putting other elements into another crystal's structure, and relaxing or resizing it with learned potentials", "space_group": "I-4", "cell": {"a": 7.358, "c": 9.871}, "sites": [["K", "4e", 0, 0, 0.1737], ["Ca", "2c", 0, 0.5, 0.25], ["P", "8g", 0.1623, 0.2177, 0.5337], ["O", "8g", 0.0512, 0.8058, 0.5704], ["O", "8g", 0.1113, 0.6915, 0.0426], ["O", "8g", 0.1829, 0.7413, 0.336]]}}, "values": {"formation_energy_eV_per_atom": -2.591, "energy_above_hull_meV_per_atom": 0, "cohesive_energy_eV_per_atom": 5.3, "band_gap_eV": 6.61, "gap_is_direct": false, "least_direct_gap_eV": 6.73, "density_g_per_cm3": 2.7, "volume_Å3_per_atom": 14.05, "magnetic_order": "none", "dimensions_of_bonding": 3, "is_polar": false, "nearest_neighbours_Å": {"P–O": 1.48, "Ca–O": 2.37, "K–O": 2.73}, "neighbours": {"K": "10 O at 2.73 to 3.18 Å", "Ca": "8 O (4 at 2.37 and 4 at 2.65 Å) [CaO₈ triangular dodecahedron]", "P": "4 O at 1.48 to 1.62 Å", "O1": "2 P at 1.61 and 1.62 Å (127° apart) and 1 K at 2.94 Å", "O2": "1 P at 1.48 Å, 1 Ca at 2.65 Å and 2 K at 2.73 and 3.18 Å", "O3": "1 P at 1.49 Å, 1 Ca at 2.37 Å and 2 K at 2.81 and 2.96 Å"}, "shortest_distances_of_other_pairs_Å": {"K–K": 3.41, "K–P": 3.51, "K–Ca": 3.75}, "lowest_mixture_of_other_formulas": [{"formula": "KCaP3O9", "space_group": "P-6c2", "share_of_atoms": 0.737, "formation_energy_eV_per_atom": -2.632, "structure_is_from": "the Materials Project"}, {"formula": "KPO3", "space_group": "P2_1/c", "share_of_atoms": 0.263, "formation_energy_eV_per_atom": -2.45, "structure_is_from": "the Materials Project"}], "energy_above_that_mixture_meV_per_atom": -7}, "notes_on_the_results": {"notes": ["Through its 8 O, Ca shares corners with 8 P. Through its 4 O, P shares corners with 2 Ca and 2 P (P–O–P 127°). That count leaves out K.", "The relaxed crystal is itself among the listed phases, one built by analogy with a form of K₂SrP₄O₁₂.", "No moments survive from a start with parallel spins.", "The band gap is indirect, from the zone-boundary point k = (0.5, 0.5, 0.5) to Γ. The least direct gap lies at Γ. Here k is in the reciprocal axes of the conventional cell."]}, "run_times": {"relaxation_and_ground_state": ["The learned potential PET-MAD, first guess at the structure, which DFT may not use (19 atoms): 11 s on 4 vCPUs (AMD EPYC).", "r²SCAN single point, 2 runs (19 atoms): 19 s (45 k-points, spin-polarised) and 20 s (144 k-points) on 4 vCPUs (AMD EPYC).", "r²SCAN relaxation (19 atoms, 45 k-points, 6 steps): 11 s on 16 vCPUs (AMD EPYC).", "r²SCAN single point with band energies (19 atoms, 45 k-points, bands at 44 k-points): 9 s on 16 vCPUs (AMD EPYC).", "r²SCAN single point with band energies (19 atoms, 45 k-points, bands at 22 k-points): 19 s on 4 vCPUs (AMD EPYC).", "Together these used 9.9 vCPU-minutes."]}}